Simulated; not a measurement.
{"formula": "CuRhO2", "space_group": "R-3m", "property": "infrared spectrum", "method": {"name": "r²SCAN, from the harmonic vibrations at Γ and the Born charges", "program": "dft", "known_error": "In our tests of r²SCAN on 200 measured infrared and Raman lines of 41 crystals, half of the frequencies were within 1.6% and nine in ten within 7%, soft ones worst, but no intensity was compared with a measurement."}, "notes": ["By symmetry, the optical modes are A1g + Eg, seen in Raman spectra alone; and 2A2u + 2Eu, seen in infrared spectra alone.", "The lines are at their harmonic, transverse frequencies. Stability away from Γ wasn't calculated. Intensities are areas, averaged over directions and for a mole of the formula as it's written. A relative one has the largest as 100, and is null where symmetry forbids the line. Brackets give the direction of the field that is absorbed. Only the main shares of the kinetic energy are given. A line with no motion named may still stretch bonds.", "The remaining notes are on the crystal's structure and ground state.", "r²SCAN puts Cu's and Ag's filled d levels too high, so such a compound's gap is typically 0.8 to 1.5 eV too narrow, and can close."], "values": {"infrared_active_lines": 4, "strongest_line_cm-1": 569, "its_intensity_km_per_mol": 1204, "total_intensity_km_per_mol": 1489, "highest_polar_longitudinal_frequency_cm-1": 720, "lines": [{"frequency_cm-1": 138, "symmetry": "Eu (⊥ c)", "relative_intensity": 0, "raman_active": false, "kinetic_energy": "Cu 67%, Rh 29%"}, {"frequency_cm-1": 324, "symmetry": "A2u (∥ c)", "relative_intensity": 0, "raman_active": false, "kinetic_energy": "Cu 56%, Rh 43%"}, {"frequency_cm-1": 487, "symmetry": "Eg", "relative_intensity": null, "raman_active": true, "kinetic_energy": "O 100%", "motion": "turns CuO₂ groups"}, {"frequency_cm-1": 569, "symmetry": "Eu (⊥ c)", "relative_intensity": 100, "raman_active": false, "kinetic_energy": "O 80%, Rh 19%", "motion": "bends CuO₂ groups"}, {"frequency_cm-1": 657, "symmetry": "A1g", "relative_intensity": null, "raman_active": true, "kinetic_energy": "O 100%", "motion": "stretches Cu–O symmetrically"}, {"frequency_cm-1": 695, "symmetry": "A2u (∥ c)", "relative_intensity": 24, "raman_active": false, "kinetic_energy": "O 83%", "motion": "stretches Cu–O antisymmetrically"}]}, "structure": {"cell": {"a": 3.085, "c": 17.023}, "sites": [["Cu", "3a", 0, 0, 0], ["Rh", "3b", 0, 0, 0.5], ["O", "6c", 0, 0, 0.1072]], "relaxed_in": "r²SCAN", "starting_structure": "a measured one from the Crystallography Open Database"}, "ground_state": {"method": "r²SCAN", "program": "dft", "energy_above_hull_meV_per_atom": 0, "magnetic_order": "none"}, "notes_on_the_results": {"notes": ["The Born charges, as means over directions and each element's atoms, are 0.68 for Cu, 2.88 for Rh and −1.78 for O."]}, "run_times": {"this_property": ["r²SCAN DFPT Γ-point phonons, permittivity and Born charges with their ground state (4 atoms, 500 k-points, 600-point k-mesh for the field's response in a reduced basis): 3.1 min on 4 vCPUs (AMD EPYC)."]}}